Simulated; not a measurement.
{"formula": "KIO4", "space_group": "I4_1/a", "property": "the electronic and static permittivities, Born charges and optical vibrations at Γ", "method": {"name": "the dielectric response, starting from the crystal as relaxed in RPBE", "program": "our DFT code", "run_in": "RPBE", "as_run": ["Our DFT code calculated the response to a field and the vibrations at Γ by perturbation theory in RPBE, for the relaxed crystal."], "by_quantity": ["birefringence: RPBE, of the electrons alone, at long wavelengths; in size", "refractive index: RPBE, of the electrons alone, at long wavelengths"], "in_general": "Perturbation theory gives the electronic permittivity and, except in most magnets, the Born charges. Where it can't take the ground state's functional, another stands in. Harmonic vibrations give the ions' part. Against measurements, r²SCAN's electronic permittivity was typically 5% off (HSE06's 2%), at worst 31% high or 66% low, and the top frequency 3%. Across 120 crystals, r²SCAN's static permittivity was typically 4% off below 20, and 21% above. Our DFT code gives the electrons' response and force constants. A repeat uses VASP. Our own scripts take slopes where runs give only forces or Berry phases, impose symmetry and sum rules, find the modes, and apply Gonze and Lee's formulas."}, "notes": ["Our DFT code calculated the response to a field and the vibrations at Γ by perturbation theory in RPBE, for the relaxed crystal."], "values": {"electronic_permittivity": 2.38, "static_permittivity": 7.5, "refractive_index": 1.544, "birefringence": 0.018, "lowest_optical_vibration_at_Γ_in_cm⁻¹": 54, "highest_vibration_at_Γ_without_the_longitudinal_shift_in_cm⁻¹": 804, "highest_vibration_at_Γ_with_the_longitudinal_shift_in_cm⁻¹": 822}, "structure": {"origin_choice": 2, "cell": {"a": 6.033, "c": 13.955}, "sites": [["K", "4a", 0, 0.25, 0.125], ["I", "4b", 0, 0.25, 0.625], ["O", "16f", 0.1138, 0.0296, 0.6974]], "relaxed_in": "RPBE", "starting_structure": "a calculated one from the Materials Project"}, "notes_on_the_results": {"notes": ["Electronic permittivity ε∞, with the ions held: 2.36 in the plane of a and b and 2.42 along c, with a mean of 2.38. Well below the gap and above the vibrations, the mean gives a refractive index of 1.544, and the birefringence is 0.018, with the higher index for a field along c.", "Born charges in e, as means over directions: K +1.32, I +2.91, O −1.06 (principal values −1.57, −0.84 and −0.77).", "Static permittivity, with the ions free and the cell held: 7.48 in the plane of a and b and 7.54 along c, with a mean of 7.50. Of the 5.12 that the ions add to the mean, 2.34 comes from the vibration at 72 cm⁻¹ (kinetic energy 50% K and 45% O), 1.43 from that at 65 cm⁻¹ (83% K and 12% I) and 0.73 from that at 86 cm⁻¹ (62% O and 33% K). The polar vibrations' mean frequency, weighted by what each adds and taken over inverse squares, is 76 cm⁻¹.", "Optical vibrations at Γ, without the longitudinal shift, run from 54 to 804 cm⁻¹, and number 33. The lowest one's kinetic energy is 69% I and 28% O, and the highest one's 84% O and 16% I. With the field that a long polar wave brings, the highest frequency in any direction is 822 cm⁻¹."]}, "run_times": {"this_calculation": ["Our DFT code, RPBE DFPT Γ-point phonons, permittivity and Born charges with their ground state (12 atoms, 75 k-points, 144-point k-mesh for the field's response in a reduced basis): 2.9 min on 16 vCPUs (AMD EPYC)."]}}